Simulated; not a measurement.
{"material": "amorphous SiO₂/largely crystalline HfO₂ with an oxide layer of 50% Be and 50% P", "family": "dipole layers between amorphous silica and largely crystalline hafnia", "design": {"dopant": "Be", "codopant": "P", "share": 50}, "added_cations_1e14_per_cm2": {"Be": 3.63, "P": 3.63}, "method": "Learned potentials made this structure. NEP89 quenched the two films, and PET-MAD relaxed them, and then, with every mass set to 25 u, melted the middle of the stack at 5000 K, held it at 3200 K for 4.5 ps, cooled it to 1400 K in 9 ps and then to 100 K, and relaxed it. r²SCAN at 500 eV (PAW, Γ point, dipole correction) then relaxed it for up to 12 steps, towards 0.12 eV/Å. Atoms tagged 0 stayed where the potentials put them, and those tagged 2 moved as one body. The undoped stacks' and crystalline oxides' values were calculated beforehand in the DFT code, with the same PAW files. A threshold shift is the vacuum step of a blank, which is the same stack with a layer of HfO₂, less this stack's. In trials with P alone, no chain of bonds joined the silica to the hafnia in 3 of 16 cells. The shift of such a cell is that of two separate faces with the oxide between them, and not of a bonded gate stack.", "check_against_measurements": "This method missed its check: for six elements, differences between mean shifts were 0.32 V off, where 0.25 was allowed and predicting no change gives 0.44. That supports a large change's direction, and not its size. The other quantities are unchecked. No measured shift was compared for Be. No measured shift was compared for P.", "limits": "There is no silicon channel, gate metal or fixed charge, and the layer was put at the interface by hand. The potentials have no explicit long-range electrostatics. PET-MAD's energies favour large dipoles more than r²SCAN's do, so it probably exaggerates differences between layers. The slab's free faces can set its gap. The melt's height is fixed by an assumed volume for each oxide, which the added thickness mostly repeats.", "note": "This is one small glass. Its step scatters from glass to glass by 0.6 to 1.2 V, depending on the layer, so only the mean of many is a prediction. A state's shares are as the DFT code divides it among the atoms, and another division would give other shares.", "zero_of_the_shifts": "The blank only adds HfO₂ to HfO₂, which should shift nothing, yet its vacuum step lies 0.26 ± 0.05 V from that of the stack with no layer, for an unknown cause. So the zero of these shifts is unsure by about that much, and those from the blank were mostly more negative than the measured ones. This layer's mean shift is negative from the blank and positive from the stack with no layer, so the calculation doesn't show which way it moves a threshold.", "threshold_shift_of_all_cells_V": {"mean": -0.254, "standard_error": 0.106, "cells": 126, "mean_from_the_stack_with_no_layer": 0.026}, "r2SCAN": {"vacuum_step_hafnia_less_silica_eV": -0.427, "slab_gap_eV": 4.142, "highest_filled_state_shares": {"O": 0.95, "Si": 0.0, "Hf": 0.05, "Be": 0.0, "P": 0.0}, "lowest_empty_state_shares": {"O": 0.65, "Si": 0.27, "Hf": 0.07, "Be": 0.01, "P": 0.01}, "threshold_shift_V": -1.427, "largest_force_left_eV_per_angstrom": 0.104, "dopants": {"Be": {"effective_coordination_number": 3.26, "oxygen_bond_angstrom": 1.599, "share_of_its_oxygens_on_Si": 0.42, "share_of_its_oxygens_on_Hf": 0.42}, "P": {"effective_coordination_number": 3.83, "oxygen_bond_angstrom": 1.539, "share_of_its_oxygens_on_Si": 0.2, "share_of_its_oxygens_on_Hf": 0.53}}, "Si_O_Si_bridges": 43, "oxygens_on_one_Si": 10, "O_O_bonds": 0}, "structure_from_the_learned_potentials": {"cell_angstrom": [10.5, 10.5, 29.0], "elements": "O O O O O O O O O O Si O O Si O Si O Si Si Si O O Si O Si Si O O O O O O O O O Si Si Si Si O O O O Si Si Si Si O O O O O O Si O Si Si Si O Si Si O O O Si O O O O O O O Hf O O Hf O O O Hf Hf O Hf O Hf Hf Hf Hf O Hf O O Hf O O O Hf Hf Hf O O O O O O O O O O O O Hf Hf O Hf Hf O O O Hf O O Hf O O O O O Hf O O O O O O Hf O O Hf O O O O Hf O O Be O O Be O O P Be O O O P O O O Be P O P O", "tags": "0000001010011001100101110011100000010111111100110101001010111010101111111112112222111122112121221122222111122212112212111111212121221221221122221111111111111111111111", "positions_angstrom": [[5.554, 1.892, 6.227], [6.562, 4.452, 5.719], [10.26, 9.547, 7.665], [0.335, 1.472, 8.783], [4.855, 10.169, 7.592], [3.696, 0.195, 5.251], [9.394, 2.863, 11.476], [0.95, 10.071, 5.338], [10.288, 0.388, 12.871], [6.982, 8.707, 7.693], [5.445, 3.518, 6.521], [4.102, 6.478, 14.034], [3.278, 0.103, 11.718], [2.313, 3.588, 6.155], [0.058, 5.784, 7.93], [4.307, 6.403, 9.643], [6.998, 3.914, 11.928], [0.138, 5.9, 6.316], [1.889, 1.726, 8.387], [4.848, 6.97, 12.704], [4.656, 7.613, 8.497], [2.746, 5.875, 9.152], [0.362, 1.26, 14.124], [8.014, 3.816, 9.596], [2.177, 0.62, 5.711], [10.296, 10.442, 8.993], [8.486, 4.723, 13.797], [1.2, 1.796, 11.208], [7.07, 1.574, 10.712], [8.821, 9.131, 5.634], [3.919, 3.954, 6.064], [5.776, 3.847, 8.111], [0.394, 7.495, 5.966], [2.238, 0.575, 7.319], [6.264, 9.827, 5.451], [3.548, 9.552, 12.941], [7.304, 8.705, 6.079], [2.798, 1.524, 11.163], [1.083, 5.619, 9.293], [10.024, 8.302, 12.299], [8.652, 0.21, 9.134], [5.784, 5.619, 9.741], [4.101, 6.65, 11.247], [0.438, 3.211, 11.186], [7.601, 5.665, 6.161], [6.919, 4.729, 8.915], [7.481, 0.056, 10.241], [2.222, 8.6, 13.304], [7.612, 5.646, 7.784], [2.901, 4.209, 14.287], [9.173, 5.46, 5.715], [8.246, 9.906, 11.511], [2.057, 3.175, 7.702], [10.387, 9.056, 6.122], [0.252, 9.838, 10.41], [5.102, 0.3, 6.107], [7.572, 5.3, 12.554], [5.566, 8.991, 8.457], [0.75, 4.124, 9.898], [9.838, 9.804, 11.792], [7.857, 2.951, 10.953], [7.103, 7.134, 5.624], [4.834, 8.611, 12.625], [1.957, 2.213, 5.289], [10.146, 6.769, 11.865], [1.336, 4.87, 5.805], [6.142, 9.698, 9.841], [8.72, 6.034, 11.631], [0.261, 6.285, 13.356], [0.552, 6.587, 10.529], [3.03, 1.633, 9.568], [3.727, 10.303, 14.353], [6.752, 5.168, 19.678], [9.996, 2.546, 14.465], [8.454, 4.345, 20.148], [1.338, 7.234, 22.217], [1.216, 9.831, 19.845], [1.324, 4.458, 19.556], [8.337, 5.868, 23.692], [10.088, 4.569, 23.321], [4.84, 1.984, 22.22], [4.84, 5.865, 23.689], [9.804, 5.704, 19.671], [5.836, 10.142, 18.601], [4.566, 3.521, 17.685], [2.618, 9.123, 15.517], [6.586, 9.817, 23.319], [6.59, 4.572, 23.32], [7.432, 8.124, 17.668], [6.645, 1.303, 19.285], [6.586, 8.345, 21.927], [4.97, 5.294, 16.841], [1.337, 1.983, 22.221], [1.272, 6.954, 20.16], [1.336, 8.674, 23.742], [8.335, 0.616, 23.696], [3.372, 5.924, 15.894], [10.116, 0.583, 19.624], [10.085, 9.819, 23.32], [3.088, 3.094, 21.935], [10.088, 3.095, 21.933], [8.334, 8.674, 23.739], [4.841, 3.425, 23.746], [2.614, 4.177, 17.056], [8.437, 1.631, 20.104], [5.104, 6.981, 19.734], [6.415, 3.245, 18.686], [4.834, 0.615, 23.692], [10.088, 8.344, 21.93], [3.087, 8.346, 21.93], [1.176, 3.971, 12.471], [8.337, 7.233, 22.214], [2.944, 5.629, 19.634], [8.105, 3.6, 16.16], [4.836, 7.233, 22.215], [3.089, 4.569, 23.322], [1.353, 1.85, 20.029], [1.338, 5.864, 23.69], [4.166, 8.169, 16.435], [5.283, 8.337, 18.192], [9.428, 9.458, 16.752], [1.796, 7.242, 15.342], [1.586, 8.282, 18.626], [9.577, 5.59, 15.868], [8.338, 3.426, 23.746], [7.506, 1.309, 17.207], [10.085, 5.816, 21.734], [4.785, 1.583, 20.142], [8.338, 1.982, 22.221], [3.486, 9.144, 18.994], [1.337, 3.422, 23.749], [3.08, 0.567, 21.735], [8.224, 6.842, 20.137], [3.088, 5.818, 21.735], [10.083, 0.566, 21.736], [3.084, 0.531, 19.625], [4.837, 8.673, 23.743], [6.585, 0.567, 21.735], [1.334, 2.969, 18.174], [1.552, 9.582, 17.132], [1.334, 0.614, 23.694], [6.589, 5.817, 21.732], [6.59, 3.096, 21.932], [3.086, 9.82, 23.32], [5.619, 2.607, 16.177], [3.118, 1.909, 18.096], [9.733, 5.525, 14.349], [4.5, 4.444, 19.519], [0.768, 0.191, 15.233], [1.445, 7.326, 13.854], [2.678, 6.674, 17.944], [1.864, 1.94, 13.799], [8.847, 8.647, 17.902], [0.215, 10.461, 16.693], [3.375, 2.799, 12.112], [0.144, 1.297, 17.764], [7.477, 1.977, 14.649], [8.876, 4.752, 16.932], [8.849, 9.585, 19.148], [7.911, 5.5, 17.821], [6.376, 6.351, 12.761], [8.598, 3.126, 14.457], [7.081, 2.217, 16.093], [9.972, 7.536, 18.243], [2.374, 3.294, 13.257], [9.995, 4.204, 17.836]]}, "structure_after_r2SCAN": {"cell_angstrom": [10.5, 10.5, 29.0], "elements": "O O O O O O O O O O Si O O Si O Si O Si Si Si O O Si O Si Si O O O O O O O O O Si Si Si Si O O O O Si Si Si Si O O O O O O Si O Si Si Si O Si Si O O O Si O O O O O O O Hf O O Hf O O O Hf Hf O Hf O Hf Hf Hf Hf O Hf O O Hf O O O Hf Hf Hf O O O O O O O O O O O O Hf Hf O Hf Hf O O O Hf O O Hf O O O O O Hf O O O O O O Hf O O Hf O O O O Hf O O Be O O Be O O P Be O O O P O O O Be P O P O", "tags": "0000001010011001100101110011100000010111111100110101001010111010101111111112112222111122112121221122222111122212112212111111212121221221221122221111111111111111111111", "positions_angstrom": [[5.554, 1.892, 6.227], [6.562, 4.452, 5.719], [10.26, 9.547, 7.665], [0.335, 1.472, 8.783], [4.855, 10.169, 7.592], [3.696, 0.195, 5.251], [9.394, 2.841, 11.45], [0.95, 10.071, 5.338], [10.294, 0.341, 12.848], [6.982, 8.707, 7.693], [5.445, 3.518, 6.521], [4.076, 6.423, 14.017], [3.241, 0.032, 11.691], [2.313, 3.588, 6.155], [0.058, 5.784, 7.93], [4.301, 6.392, 9.636], [6.981, 3.878, 11.905], [0.138, 5.9, 6.316], [1.889, 1.726, 8.387], [4.828, 6.916, 12.698], [4.656, 7.613, 8.497], [2.741, 5.864, 9.134], [0.358, 1.202, 14.111], [8.014, 3.808, 9.58], [2.177, 0.62, 5.711], [10.296, 10.442, 8.993], [8.469, 4.664, 13.781], [1.194, 1.76, 11.192], [7.066, 1.562, 10.69], [8.821, 9.131, 5.634], [3.919, 3.954, 6.064], [5.776, 3.847, 8.111], [0.394, 7.495, 5.966], [2.238, 0.575, 7.319], [6.264, 9.827, 5.451], [3.521, 9.48, 12.917], [7.304, 8.705, 6.079], [2.789, 1.469, 11.157], [1.082, 5.6, 9.293], [9.987, 8.256, 12.276], [8.652, 0.216, 9.126], [5.786, 5.623, 9.727], [4.084, 6.591, 11.238], [0.445, 3.179, 11.182], [7.601, 5.665, 6.161], [6.919, 4.729, 8.915], [7.481, 0.047, 10.231], [2.204, 8.511, 13.261], [7.612, 5.646, 7.784], [2.923, 4.126, 14.283], [9.173, 5.46, 5.715], [8.238, 9.887, 11.496], [2.057, 3.175, 7.702], [10.387, 9.056, 6.122], [0.24, 9.805, 10.396], [5.102, 0.3, 6.107], [7.553, 5.254, 12.55], [5.566, 8.991, 8.457], [0.761, 4.102, 9.897], [9.826, 9.762, 11.779], [7.856, 2.933, 10.934], [7.103, 7.134, 5.624], [4.815, 8.554, 12.598], [1.957, 2.213, 5.289], [10.122, 6.726, 11.854], [1.336, 4.87, 5.805], [6.143, 9.69, 9.833], [8.699, 5.985, 11.616], [0.236, 6.232, 13.335], [0.537, 6.558, 10.522], [3.029, 1.608, 9.561], [3.688, 10.23, 14.327], [6.757, 5.105, 19.665], [10.007, 2.503, 14.434], [8.457, 4.274, 20.12], [1.34, 7.17, 22.19], [1.21, 9.754, 19.823], [1.33, 4.372, 19.53], [8.339, 5.805, 23.666], [10.09, 4.505, 23.294], [4.842, 1.921, 22.193], [4.842, 5.802, 23.662], [9.802, 5.633, 19.653], [5.832, 10.067, 18.572], [4.57, 3.442, 17.668], [2.582, 9.045, 15.489], [6.588, 9.754, 23.292], [6.592, 4.509, 23.293], [7.426, 8.05, 17.639], [6.649, 1.222, 19.267], [6.588, 8.282, 21.9], [4.985, 5.211, 16.812], [1.339, 1.92, 22.194], [1.275, 6.876, 20.131], [1.338, 8.61, 23.715], [8.338, 0.552, 23.669], [3.376, 5.864, 15.914], [10.115, 0.513, 19.605], [10.088, 9.756, 23.293], [3.091, 3.031, 21.908], [10.09, 3.032, 21.906], [8.337, 8.611, 23.712], [4.843, 3.362, 23.719], [2.611, 4.127, 17.042], [8.441, 1.564, 20.076], [5.124, 6.924, 19.71], [6.415, 3.164, 18.665], [4.836, 0.552, 23.665], [10.09, 8.281, 21.903], [3.09, 8.283, 21.903], [1.192, 3.916, 12.471], [8.339, 7.17, 22.187], [2.932, 5.542, 19.62], [8.111, 3.526, 16.142], [4.839, 7.17, 22.188], [3.091, 4.505, 23.295], [1.356, 1.781, 19.996], [1.34, 5.801, 23.663], [4.138, 8.094, 16.404], [5.262, 8.269, 18.168], [9.418, 9.38, 16.713], [1.776, 7.158, 15.321], [1.581, 8.21, 18.611], [9.577, 5.517, 15.845], [8.341, 3.362, 23.719], [7.513, 1.223, 17.186], [10.087, 5.753, 21.707], [4.781, 1.514, 20.107], [8.34, 1.919, 22.194], [3.483, 9.079, 18.975], [1.339, 3.359, 23.722], [3.082, 0.504, 21.708], [8.231, 6.773, 20.105], [3.09, 5.754, 21.708], [10.085, 0.503, 21.709], [3.084, 0.467, 19.601], [4.839, 8.61, 23.716], [6.587, 0.504, 21.708], [1.336, 2.89, 18.143], [1.543, 9.51, 17.115], [1.337, 0.551, 23.667], [6.591, 5.754, 21.705], [6.592, 3.032, 21.905], [3.088, 9.757, 23.293], [5.629, 2.522, 16.163], [3.121, 1.842, 18.058], [9.712, 5.472, 14.33], [4.506, 4.383, 19.487], [0.749, 0.121, 15.21], [1.446, 7.235, 13.835], [2.699, 6.61, 17.934], [1.864, 1.869, 13.788], [8.838, 8.576, 17.869], [0.206, 10.381, 16.673], [3.38, 2.729, 12.108], [0.15, 1.215, 17.734], [7.491, 1.9, 14.633], [8.883, 4.679, 16.911], [8.843, 9.525, 19.109], [7.926, 5.427, 17.802], [6.36, 6.304, 12.755], [8.599, 3.058, 14.452], [7.089, 2.129, 16.076], [9.966, 7.473, 18.215], [2.383, 3.22, 13.255], [10.005, 4.122, 17.803]]}, "run_times": ["melt and quench of 2 cells with the learned potential PET-MAD, 64 runs (166 atoms): 2,256 to 5,092 s each on 4 vCPUs (AMD EPYC, Intel Xeon).", "r²SCAN relaxation, 126 runs (166 atoms): 120 to 810 s each on 16 vCPUs (AMD EPYC, Intel Xeon).", "HSE06 single point, 4 runs (166 atoms): 592 to 668 s each on 16 vCPUs (AMD EPYC, Intel Xeon)."]}